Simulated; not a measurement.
{"formula": "KNi3(CO3)4", "space_group": "R32", "property": "magnetic ground state among collinear orders", "method": {"name": "r²SCAN+U (U = 2.4 eV on Ni)", "program": "dft", "known_error": "On oxides and halides with a U in our tests, it told rightly whether a magnet has a net moment or is an antiferromagnet in 158 of 184, missed measured ordered moments by 0.3 μB on average, and gave an order to 10 of 11 that really have none. Its competing phases and elements may have used any of our builds. Put on one zero, their energies agreed within 0.13 meV per atom in nine of ten, but about one magnetic run in fifty ended in another state."}, "notes": ["The moments are spins alone, and a site's is that within a sphere whose radius is about 0.4 of its atom's shortest bond.", "The polarisation is averaged over about 0.1 eV."], "caution": "Some of these results are doubtful; see the notes after them.", "structure": {"cell": {"a": 9.472, "c": 7.97}, "sites": [["K", "3a", 0, 0, 0], ["Ni", "9d", 0.5456, 0, 0], ["C", "3b", 0, 0, 0.5], ["C", "9e", 0.4535, 0, 0.5], ["O", "9e", 0.5918, 0, 0.5], ["O", "9e", 0.8643, 0, 0.5], ["O", "18f", 0.0071, 0.2089, 0.2055]], "relaxed_in": "r²SCAN+U (U = 2.4 eV on Ni)", "starting_structure": "a calculated one from the Alexandria database"}, "values": {"magnetic_order": "ferromagnetic", "kind_of_order_is_decided_in_this_method": true, "net_moment_μB_per_formula_unit": 5.0, "magnetisation_T": 0.28, "site_moments_μB": {"Ni": 1.66}, "spin_polarisation_at_fermi_level_percent": 100, "whole_band_gap_of_the_insulating_spin_eV": 4.01, "list_of_orders": [{"order": "parallel spins", "energy_meV_per_magnetic_atom": 0}, {"order": "spins opposed in 1/3 of the Ni–Ni pairs at 3.32 Å and 1/3 at 4.38 Å", "energy_meV_per_magnetic_atom": 20}, {"order": "spins opposed in 2/3 of the Ni–Ni pairs at 3.32 Å and 2/3 at 4.38 Å", "energy_meV_per_magnetic_atom": 22}, {"order": "spins opposed in 1/3 of the Ni–Ni pairs at 3.32 Å and all at 4.38 Å", "energy_meV_per_magnetic_atom": 30}, {"order": "spins opposed in all of the Ni–Ni pairs at 3.32 Å and 1/3 at 4.38 Å", "energy_meV_per_magnetic_atom": 40}]}, "ground_state": {"method": "r²SCAN+U", "program": "dft", "energy_above_hull_meV_per_atom": 62}, "notes_on_the_results": {"notes": ["By their coarse meshes of k-points, the list's energies can be several meV off.", "This is the lowest state found from ten collinear starts. The list's distances and energies, per Ni, are from rougher runs with fewer k-points, on the structure relaxed from parallel spins. With the two compared states relaxed and with the full k-points, the best other state lies 15.5 meV per Ni higher. The list leaves out further states, from +34 up.", "The electrons with a U may settle in several states, and this is the lowest that a search found in this cell.", "The ground state's Fermi level lies about 0.3 eV below a gap of about 3.2 eV, with 1 hole between them for every 20 atoms. A functional without exact exchange, or a high symmetry, can spread out a carrier that the real crystal traps. It is a half-metal, with its gap in the minority spin.", "The crystal comes out as a metal with its U, which suits insulators: a U favours moments, and an order of charges or orbitals that would open a gap can be missed."]}}